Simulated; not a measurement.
{"formula": "Sr2AlO4", "space_group": "I4/mmm", "property": "relaxed structure and formation energy", "method": {"name": "r²SCAN", "program": "dft", "known_error": "On oxides and halides in our tests, it missed measured formation enthalpies by 0.07 eV per atom and volumes by 1% on average. Its competing phases and elements may have used any of our builds. Put on one zero, their energies agreed within 0.13 meV per atom in nine of ten, but about one magnetic run in fifty ended in another state."}, "notes": ["A learned potential took the relaxation's first steps, and DFT finished it. No distortion of lower symmetry was looked for, except any that an order of spins or orbitals brings, so the crystal may be unstable against one.", "The hull is built from a list of measured and predicted phases of these elements, in the same method. Most of those were relaxed by a learned potential and then loosely by DFT, which in a few left the potential's cell as it was.", "The states at the Fermi level are averaged over about 0.1 eV.", "A label such as O1 counts that element's sites, in the structure's order.", "The formation energy is relative to fcc Sr (ferromagnetic in r²SCAN, unlike the real metal; the moments lower that metal by about 8 meV per Sr atom), fcc Al and O₂ molecules.", "Our list of phases has no other structure of this formula, so none was compared.", "r²SCAN can give a metal moments that are too large, or that the real one lacks, and can choose the wrong order."], "caution": "Some of these results are doubtful; see the notes after them.", "structure": {"cell": {"a": 3.804, "c": 12.439}, "sites": [["Sr", "4e", 0, 0, 0.3574], ["Al", "2a", 0, 0, 0], ["O", "4c", 0, 0.5, 0], ["O", "4e", 0, 0, 0.1548]], "relaxed_in": "r²SCAN", "before_relaxation": {"source": "a calculated one from the Alexandria database", "space_group": "I4/mmm", "cell": {"a": 3.834, "c": 12.588}, "sites": [["Sr", "4e", 0, 0, 0.3568], ["Al", "2a", 0, 0, 0], ["O", "4c", 0, 0.5, 0], ["O", "4e", 0, 0, 0.1553]]}}, "values": {"formation_energy_eV_per_atom": -2.913, "energy_above_hull_meV_per_atom": 60, "cohesive_energy_eV_per_atom": 5.56, "band_gap_eV": 0.0, "states_at_fermi_level_per_eV_per_atom": 0.32, "unenhanced_sommerfeld_coefficient_mJ_per_K2_per_mol_of_atoms": 0.76, "density_g_per_cm3": 4.91, "volume_Å3_per_atom": 12.86, "magnetic_order": "ferromagnetic", "kind_of_order_is_decided_in_this_method": true, "net_moment_μB_per_formula_unit": 1.0, "dimensions_of_bonding": 3, "is_polar": false, "nearest_neighbours_Å": {"Al–O": 1.9, "Sr–O": 2.52}, "neighbours": {"Sr": "9 O (1 at 2.52, 4 at 2.60 and 4 at 2.69 Å)", "Al": "6 O (4 at 1.90 and 2 at 1.93 Å) [AlO₆ octahedron]", "O1": "2 Al at 1.90 Å (180° apart) and 4 Sr at 2.60 Å", "O2": "1 Al at 1.93 Å and 5 Sr (1 at 2.52 and 4 at 2.69 Å)"}, "shortest_distances_of_other_pairs_Å": {"Sr–Al": 3.22, "Sr–Sr": 3.55, "Al–Al": 3.8}, "lowest_mixture_of_other_formulas": [{"formula": "Sr10Al6O19", "space_group": "C2/c", "share_of_atoms": 0.682, "formation_energy_eV_per_atom": -3.199, "structure_is_from": "the Materials Project"}, {"formula": "SrO2", "space_group": "C2/c", "share_of_atoms": 0.214, "formation_energy_eV_per_atom": -2.097, "structure_is_from": "OQMD"}, {"formula": "Sr3Al4O9", "space_group": "P-1", "share_of_atoms": 0.104, "formation_energy_eV_per_atom": -3.296, "structure_is_by_analogy": true}], "energy_above_that_mixture_meV_per_atom": 60}, "notes_on_the_results": {"notes": ["Through its 9 O, Sr shares faces with 5 Sr and 4 Al, edges with 4 Sr, and corners with 8 Sr and 1 Al. Through its 6 O, Al shares faces with 8 Sr, and corners with 2 Sr and 4 Al (Al–O–Al 180°).", "The SrO₂ in the mixture lies 9 meV per atom below a measured form, which is in space group I4/mmm (COD 1010114).", "The relaxed crystal is itself among the listed phases, one from Alexandria.", "The crystal's carriers and moments are those of holes in its anions' p bands. A functional without exact exchange spreads such holes too far, and so can a hybrid on the same symmetric structure. A real crystal would probably trap them, on single anions or in bonds between two, and not be a magnetic metal."]}, "run_times": {"relaxation_and_ground_state": ["The learned potential PET-MAD, first guess at the structure, which DFT may not use (7 atoms): 17 s on 4 vCPUs (Intel Xeon).", "r²SCAN single point, 11 runs: from 5 s (7 atoms, 288 k-points, light settings) to 20 s (14 atoms, 144 k-points, spin-polarised, light settings) on 4 vCPUs, summing to 1.8 min.", "r²SCAN single point, 4 runs (14 atoms, spin-polarised): from 7 s (144 k-points, light settings) to 8 s (486 k-points) on 16 vCPUs, summing to 29 s.", "r²SCAN relaxation (7 atoms, 400 k-points, spin-polarised, 6 steps): 7 s on 16 vCPUs (AMD EPYC).", "r²SCAN single point (7 atoms, 288 k-points, spin-polarised, light settings): 18 s on 4 vCPUs (AMD EPYC).", "r²SCAN single point with band energies (7 atoms, 972 k-points, bands at 210 k-points, spin-polarised): 8 s on 16 vCPUs (AMD EPYC).", "r²SCAN single point with band energies (7 atoms, 972 k-points, bands at 16 k-points, spin-polarised): 11 s on 4 vCPUs (AMD EPYC).", "Together these used 22 vCPU-minutes."]}}